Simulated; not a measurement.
{"formula": "CuGaTeSe", "space_group": "Cc", "property": "lattice thermal conductivity", "of": {"temperature_K": 300}, "method": {"name": "the phonons' Boltzmann equation with three-phonon, four-phonon and isotope scattering, and wave-like tunnelling between branches, on forces from r²SCAN+rVV10", "program": "The DFT code, phono3py 4.13 and FourPhonon 1.3, with our own scripts for the force constants", "known_error": "In our test of r²SCAN near 300 K on 44 crystals that are bonded in three dimensions, it lay typically 13% above single crystals' measured values and 50% above polycrystals', and one in ten was off by a factor of 2."}, "notes": ["Te and Se are ordered here on sites with like surroundings, over which a real sample may mix them at random. The conductivity is the ordered model's. Scattering by disorder is left out, so the disordered alloy's may be several times lower, above all where it mixes unlike masses.", "The conductivity is a mean over directions, for the perfect lattice as it is at 0 K, whether or not that survives to this temperature.", "The force constants were fitted to the forces in 178 randomly displaced supercells, with Born charges found by perturbation theory with r²SCAN.", "The strongest bonds set the cubic forces' share, which says little of a loosely held atom.", "The carriers' medians are weighted by the heat that each mode carries, and that of the free path needn't be the product of the other two. These medians follow whichever modes still carry the heat, so more scattering can raise them.", "Branches are counted from the lowest at each wavevector.", "The phonons' mesh has 1,458 wavevectors, and a listed mode's share of the heat is that of all its equivalent wavevectors together. The modes nearest Γ also stand for the longer waves that the mesh misses, so their shares, and those of the lowest frequencies, depend on the mesh.", "Tunnelling between branches is in the conductivity, and is left out of the shares of the heat and of the medians.", "The grains' walls are taken to scatter every phonon. The values by axis within one grain have the bulk crystal's tunnelling.", "Wavevectors q are in the reciprocal axes of the conventional cell.", "The values leave out spin–orbit coupling.", "The remaining notes are on the crystal's structure and ground state.", "r²SCAN+rVV10 puts Cu's and Ag's filled d levels too high, so such a compound's gap is typically 0.6 to 1.1 eV too narrow, and can close."], "structure": {"cell": {"a": 8.189, "b": 8.187, "c": 7.026, "beta": 125.01}, "sites": [["Cu", "4a", 0, 0.138, 0], ["Ga", "4a", 0.0242, 0.3854, 0.4995], ["Te", "4a", 0.1337, 0.1195, 0.7503], ["Se", "4a", 0.1417, 0.3725, 0.2492]], "relaxed_in": "r²SCAN+rVV10", "starting_structure": "a calculated one from the Open Quantum Materials Database"}, "values": {"conductivity_W_per_m_K": 8.8, "conductivity_by_axis_W_per_m_K": {"a": 8.7, "b": 8.3, "c": 9.1}, "principal_conductivities_W_per_m_K": [8.3, 8.6, 9.6], "isotopically_pure_conductivity_W_per_m_K": 9.0, "conductivity_in_100_nm_grains_W_per_m_K": 4.0, "conductivity_by_axis_within_one_100_nm_grain_W_per_m_K": {"a": 3.9, "b": 3.8, "c": 4.0}, "frequency_below_which_heat_is_carried_in_100_nm_grains_cm-1": {"50%": 49, "90%": 102}, "percent_of_heat_by_the_lowest_three_branches_in_100_nm_grains": 63, "lattice_thermal_diffusivity_mm2_per_s": 5.4, "isochoric_heat_capacity_MJ_per_m3_K": 1.64, "heat_carriers": {"median_free_path_nm": 140, "median_speed_km_per_s": 2.2, "median_lifetime_ps": 58, "percent_of_heat_capacity_that_carries_half_the_heat": 0.69}, "frequency_below_which_heat_is_carried_cm-1": {"50%": 35, "90%": 76}, "percent_of_heat_by_frequency_cm-1": {"0 to 20": 22, "20 to 30": 19, "30 to 40": 15, "40 to 50": 18, "50 to 60": 7, "60 to 70": 4, "70 to 80": 5, "80 to 90": 2, "90 to 100": 2, "over 100": 5}, "percent_of_heat_by_branch": {"1": 32, "2": 28, "3": 23, "4": 2, "5": 2, "6": 3, "7 to 24": 11}, "modes_that_carry_the_most_heat": [{"branch": 3, "at": "q = (0, 1/9, 0)", "equivalent_wavevectors": 2, "frequency_cm-1": 19, "speed_km_per_s": 4.2, "lifetime_ps": 250, "percent_of_heat": 2.3}, {"branch": 3, "at": "q = (1/9, 1/9, −1/9)", "equivalent_wavevectors": 4, "frequency_cm-1": 30, "speed_km_per_s": 4.1, "lifetime_ps": 120, "percent_of_heat": 2.1}, {"branch": 3, "at": "q = (1/9, 1/9, 0)", "equivalent_wavevectors": 4, "frequency_cm-1": 30, "speed_km_per_s": 4.1, "lifetime_ps": 110, "percent_of_heat": 2.0}, {"branch": 1, "at": "q = (1/9, 0, 0)", "equivalent_wavevectors": 2, "frequency_cm-1": 11, "speed_km_per_s": 2.1, "lifetime_ps": 660, "percent_of_heat": 2.0}, {"branch": 3, "at": "q = (1/9, 0, 0)", "equivalent_wavevectors": 2, "frequency_cm-1": 25, "speed_km_per_s": 4.4, "lifetime_ps": 140, "percent_of_heat": 1.9}, {"branch": 1, "at": "q = (1/9, 1/9, −1/9)", "equivalent_wavevectors": 4, "frequency_cm-1": 15, "speed_km_per_s": 2.5, "lifetime_ps": 280, "percent_of_heat": 1.8}, {"branch": 1, "at": "q = (1/9, 1/9, 0)", "equivalent_wavevectors": 4, "frequency_cm-1": 15, "speed_km_per_s": 2.4, "lifetime_ps": 280, "percent_of_heat": 1.8}, {"branch": 3, "at": "q = (0, 0, 1/9)", "equivalent_wavevectors": 2, "frequency_cm-1": 25, "speed_km_per_s": 3.9, "lifetime_ps": 170, "percent_of_heat": 1.7}], "heat_capacity_weighted_anharmonic_linewidth_percent_of_frequency": 1.4, "cubic_forces_at_classical_thermal_displacements_percent_of_harmonic": 21, "four_phonon_percent_of_heat_carrying_phonons_scattering": 13, "tunnelling_percent_of_conductivity": 1}, "ground_state": {"method": "r²SCAN+rVV10", "program": "dft", "energy_above_hull_meV_per_atom": 14, "magnetic_order": "none"}, "notes_on_the_results": {"notes": ["The direction of the lowest principal value lies along b.", "The conductivity would be 16% higher without four-phonon scattering, and 1% lower in the relaxation-time approximation.", "Our own correction for the longest sound waves, which phono3py's mesh samples poorly, gives 13% of the conductivity.", "By the fitted force constants, the lowest optical mode at Γ is 62 cm⁻¹, moving the atoms mostly along b, with 41% of its kinetic energy on Cu, 31% on Te, 17% on Se and 11% on Ga; and the lowest mode of the waves that double the cell, at q = (1, 0, 1/2), is 47 cm⁻¹, with 39% of its kinetic energy on Te, 29% on Cu, 17% on Se and 14% on Ga.", "A separate calculation of its harmonic spectrum, by frozen waves, found no imaginary mode at its own wavevectors."]}, "run_times": {"this_property": ["Drawing of randomly displaced supercells: 1 s on 4 vCPUs (AMD EPYC).", "r²SCAN+rVV10 single point, 142 runs: from 10 s (32 atoms, 2×2×2 k-mesh) to 29 s (40 atoms, 16 k-points) on 16 vCPUs, summing to 38 min.", "r²SCAN+rVV10 single point, 40 runs (24 atoms): from 19 s (9 k-points) to 34 s (12 k-points) on 4 vCPUs (AMD EPYC), summing to 18 min.", "r²SCAN DFPT permittivity and Born charges with their ground state (8 atoms, 200 k-points, further k-points of its own for the field's response): 4.3 min on 16 vCPUs (AMD EPYC).", "phono3py and FourPhonon, phonon Boltzmann transport with three-phonon scattering and randomly sampled four-phonon processes, after a fit of force constants to given forces (8 atoms, 1,458 three-phonon q-points): 4.9 min on 16 vCPUs (Intel Xeon).", "Together these used 14 vCPU-hours."]}}